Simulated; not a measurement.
{"formula": "Li7Cu6O12", "space_group": "P-1", "property": "electric field gradients and quadrupole couplings", "method": {"name": "r²SCAN", "program": "dft", "known_error": "In our tests on 74 crystals, none a known magnet or with a U, 83 quadrupole couplings lay typically 10% from the measured ones, but small ones can be far off, and in four salts with nearly degenerate d orbitals Fe's Mössbauer splittings were mostly 1.6 to 3 times too large."}, "notes": ["The gradients are for atoms at rest. Vzz is the tensor's principal value of largest size. A coupling is the size of eQVzz/h, for the isotope's tabulated quadrupole moment Q (Stone, IAEA, INDC(NDS)-0833, 2021). A site's number counts its element's sites in the structure's order.", "The gradients are those of the magnetic state, whose order, uneven filling of the orbitals or slight distortion can give a site a gradient or an asymmetry that the structure's symmetry forbids. Where it makes a site's atoms differ, the largest is given. An NQR line leaves out the hyperfine field of that order, which would split it.", "The remaining notes are on the crystal's structure and ground state.", "Without a U, r²SCAN can turn an insulating oxide or halide with moments into a metal.", "r²SCAN can give a metal moments that are too large, or that the real one lacks, and can choose the wrong order."], "caution": "The crystal's structure or ground state is in some doubt; see the notes after the results.", "values": {"sites": {"Li1": {"Vzz_1e21_V_per_m2": 0.26, "asymmetry": 0.26, "isotope": "7Li", "quadrupole_coupling_size_MHz": 0.248, "highest_NQR_line_MHz": 0.125}, "Li2": {"Vzz_1e21_V_per_m2": 0.05, "asymmetry": 0.44, "isotope": "7Li", "quadrupole_coupling_size_MHz": 0.044, "highest_NQR_line_MHz": 0.022}, "Li3": {"Vzz_1e21_V_per_m2": 0.18, "asymmetry": 0.77, "isotope": "7Li", "quadrupole_coupling_size_MHz": 0.171, "highest_NQR_line_MHz": 0.093}, "Li4": {"Vzz_1e21_V_per_m2": 0.14, "asymmetry": 0.49, "isotope": "7Li", "quadrupole_coupling_size_MHz": 0.134, "highest_NQR_line_MHz": 0.07}, "Cu1": {"Vzz_1e21_V_per_m2": -10.4, "asymmetry": 0.17, "Vzz_axis": "at 88° to its shortest bond (to O)", "isotope": "63Cu", "quadrupole_coupling_size_MHz": 55.3, "highest_NQR_line_MHz": 27.8}, "Cu2": {"Vzz_1e21_V_per_m2": -13.6, "asymmetry": 0.1, "Vzz_axis": "at 90° to its shortest bond (to O)", "isotope": "63Cu", "quadrupole_coupling_size_MHz": 72.1, "highest_NQR_line_MHz": 36.1}, "Cu3": {"Vzz_1e21_V_per_m2": -11.9, "asymmetry": 0.13, "Vzz_axis": "at 85° to its shortest bond (to O)", "isotope": "63Cu", "quadrupole_coupling_size_MHz": 63.2, "highest_NQR_line_MHz": 31.7}, "O1": {"Vzz_1e21_V_per_m2": -11.5, "asymmetry": 0.13, "isotope": "17O", "quadrupole_coupling_size_MHz": 7.1, "highest_NQR_line_MHz": 2.12}, "O2": {"Vzz_1e21_V_per_m2": -9.91, "asymmetry": 0.37, "isotope": "17O", "quadrupole_coupling_size_MHz": 6.13, "highest_NQR_line_MHz": 1.79}, "O3": {"Vzz_1e21_V_per_m2": -9.9, "asymmetry": 0.55, "isotope": "17O", "quadrupole_coupling_size_MHz": 6.13, "highest_NQR_line_MHz": 1.74}, "O4": {"Vzz_1e21_V_per_m2": -10.4, "asymmetry": 0.04, "isotope": "17O", "quadrupole_coupling_size_MHz": 6.41, "highest_NQR_line_MHz": 1.92}, "O5": {"Vzz_1e21_V_per_m2": -9.59, "asymmetry": 0.24, "isotope": "17O", "quadrupole_coupling_size_MHz": 5.93, "highest_NQR_line_MHz": 1.76}, "O6": {"Vzz_1e21_V_per_m2": -11.3, "asymmetry": 0.19, "isotope": "17O", "quadrupole_coupling_size_MHz": 7.02, "highest_NQR_line_MHz": 2.09}}}, "structure": {"cell": {"a": 5.182, "b": 6.857, "c": 7.97, "alpha": 108.04, "beta": 102.88, "gamma": 99.31}, "sites": [["Li", "1a", 0, 0, 0], ["Li", "2i", -0.0464, 0.0611, 0.3427], ["Li", "2i", 0.0339, 0.3434, 0.9142], ["Li", "2i", 0.0532, 0.4324, 0.6301], ["Cu", "2i", 0.4775, 0.7708, 0.851], ["Cu", "2i", 0.4988, 0.7295, 0.1786], ["Cu", "2i", 0.4934, 0.76, 0.5164], ["O", "2i", 0.2601, 0.6296, 0.2843], ["O", "2i", 0.2256, 0.7014, 0.6218], ["O", "2i", 0.2423, 0.639, 0.9544], ["O", "2i", 0.2421, 0.1935, 0.5976], ["O", "2i", 0.2613, 0.1573, 0.9222], ["O", "2i", 0.2811, 0.105, 0.2492]], "relaxed_in": "r²SCAN", "starting_structure": "a calculated one from the Materials Project"}, "ground_state": {"method": "r²SCAN", "program": "dft", "energy_above_hull_meV_per_atom": 42, "magnetic_order": "ferromagnetic", "kind_of_order_is_decided_in_this_method": false}, "notes_on_the_results": {"notes": ["By Löwdin's projections, Cu1's d orbitals hold 9.21 electrons, and dxy + dx²−y² − (dxz + dyz)/2 − dz² is −0.65, with z along the axis of Vzz; Cu2's d orbitals hold 9.14 electrons, and dxy + dx²−y² − (dxz + dyz)/2 − dz² is −0.72, with z along the axis of Vzz; Cu3's d orbitals hold 9.15 electrons, and dxy + dx²−y² − (dxz + dyz)/2 − dz² is −0.69, with z along the axis of Vzz. These counts move charge from anions to cations, so they compare only between sites with like neighbours, and to about 0.03 electron. A positive imbalance makes Vzz more positive, but uneven p orbitals, which aren't counted, often outweigh it.", "At Li1, Li2, Li3, Li4, O1, O2, O3, O4, O5 and O6, a coarser mesh of k-points may change the gradient by up to a quarter, or by 0.04 × 10²¹ V/m² where it is small.", "The remaining notes are on the crystal's structure and ground state.", "The crystal's relaxation moved far from the starting structure.", "The magnetic order is undecided, since the lowest states are too close to rank with confidence."]}, "run_times": {"this_property": ["r²SCAN single point with electric field gradients, 2 runs (25 atoms, spin-polarised): 81 s (240 k-points) and 2.9 min (420 k-points) on 16 vCPUs (Intel Xeon).", "r²SCAN single point (25 atoms, 480 k-points, spin-polarised): 4.7 min on 16 vCPUs (Intel Xeon).", "Together these used 2.4 vCPU-hours."]}}